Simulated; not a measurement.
{"formula": "BAs", "space_group": "F-43m", "property": "a dopant's or impurity's charge states, levels and formation energy", "of": {"defect": "Y on B's site"}, "series": ["Guests on B's site in BAs (F-43m)", "Y on B's site in different crystals"], "results": {"r²SCAN": {"method": {"name": "r²SCAN supercell at one k-point, searched from several starting structures in PBEsol, corrected for its size, and set against HSE06's band edges", "program": "VASP 6.6.1 for the supercells and the alignment of the band edges, and our DFT code for the host's permittivities, gap in HSE06 and competing phases, with our own scripts for the search, the relaxations and the size correction", "known_error": "As it's run here, against 16 measured levels of s and p elements on a site (12 in Si or Ge), this method was 0.09 eV off on average, or 7% of the gap (34% at worst), where guessing mid-gap is 31% off. That passed our mark. It gave no value for 2 more. The tests of the method as it's run here weren't blind: the calculation, and our rules for which values count, were refined after results on those cases had been seen, though nothing was fitted to them. Formation energies were checked only for 8 interstitial 3d metals in Si, and were 0.43 eV (16%) from measured ones on average, and mostly too low.", "formation_energies": "They are VASP's, and aren't shifted to our DFT code's, since no repeat in that code gave one. Only one of the host's elements is set by our DFT code's formation energy of the host. VASP's PAW files here are lighter, and on 247 binary compounds such files' formation energies differed from our DFT code's by 2% on average, but by up to 0.6 eV an ion in oxides."}, "values": {"stable_charges": null, "transition_levels": null, "formation_energy_with_fermi_level_at_valence_band_top_eV": null, "formation_energy_with_fermi_level_in_mid_gap_eV": null}}, "HSE06": {"method": {"name": "HSE06 supercell at one k-point, with the atoms relaxed from where r²SCAN left them after a search in PBEsol, and corrected for its size", "program": "Our DFT code, after the semilocal runs in VASP 6.6.1, with our own scripts for the search, the relaxations and the size correction", "known_error": "As it's run here, against 18 measured levels of s and p elements on a site (13 in Si or Ge), this method was 0.08 eV off on average, or 9% of the gap (36% at worst), and mostly too high, where guessing mid-gap is 32% off. That passed our mark. The tests of the method as it's run here weren't blind: the calculation, and our rules for which values count, were refined after results on those cases had been seen, though nothing was fitted to them."}, "values": {"stable_charges": null, "transition_levels": null}}, "DD-RSH-CAM": {"method": {"name": "DD-RSH-CAM supercell at one k-point, with the atoms relaxed from where r²SCAN left them after a search in PBEsol, and corrected for its size", "program": "Our DFT code, after the semilocal runs in VASP 6.6.1, with our own scripts for the search, the relaxations and the size correction", "known_error": "As it's run here, against 16 measured levels of s and p elements on a site (13 in Si or Ge), this method was 0.10 eV off on average, or 10% of the gap (42% at worst), and mostly too high, where guessing mid-gap is 31% off. That passed our mark. It gave no value for 2 more. The tests of the method as it's run here weren't blind: the calculation, and our rules for which values count, were refined after results on those cases had been seen, though nothing was fitted to them."}, "values": {"stable_charges": null, "transition_levels": null}}}, "explaining_quantities": {"about": "These are for the first supercell, and the charges that came out stable, except those whose energy is only an estimate. Each functional relaxes from the last one's structure, and stops once it's predicted to gain under 8 meV more (16 in r²SCAN, after its first step), so distances may be a few hundredths of an Å off its own minimum, or still the last one's. One k-point can split bonds that should be equal, by as much as 6% for a soft centre in a narrow gap, and so a splitting of that size doesn't show a real distortion. A guest's move off its site may be false too. Orbitals are Kohn–Sham ones at the supercell's one k-point, which misses the band edges, and count from that functional's own valence-band top with no correction for the cell's charge, so they aren't transition levels. The nearest atoms needn't all be bonded.", "host_band_edges_on_r²SCAN's_structure_with_the_mean_potentials_aligned": {"r²SCAN": {"valence_band_top_eV": 0.0, "conduction_band_bottom_eV": 1.37}, "HSE06": {"conduction_band_bottom_eV": 1.52}}, "r²SCAN": {"moments_and_shares": "within VASP's atomic spheres", "nearest_atoms_of_the_replaced_atom_Å": {"As": [2.07, 2.07, 2.08, 2.08]}, "by_charge": {"+2": {"is_settled": false, "nearest_atoms_Å": {"As": [2.48, 2.48, 2.7, 2.71, 3.1], "B": [2.88, 2.88, 2.88, 2.89]}, "guest_off_its_site_Å": 0.91, "largest_move_of_a_host_atom_Å": 0.77, "the_cell's_moment_μB": 0, "highest_filled_orbital": {"eV": -0.6, "percent_on_the_guest": 3}, "lowest_empty_orbital": {"eV": 0.67, "percent_on_the_guest": 14}}, "+1": {"is_settled": false, "nearest_atoms_Å": {"As": [2.5, 2.51, 2.68, 2.7], "B": [2.89, 2.89, 2.91, 2.92]}, "guest_off_its_site_Å": 0.88, "largest_move_of_a_host_atom_Å": 0.81, "the_cell's_moment_μB": 1, "moment_on_the_guest_μB": 0.07, "highest_filled_orbital": {"eV": 0.36}, "lowest_empty_orbital": {"eV": 0.86, "percent_on_the_guest": 15}}, "0": {"is_settled": false, "nearest_atoms_Å": {"As": [2.44, 2.45, 2.47, 2.92], "B": [2.68, 2.68, 2.74]}, "guest_off_its_site_Å": 1.05, "largest_move_of_a_host_atom_Å": 0.51, "the_cell's_moment_μB": 0, "highest_filled_orbital": {"eV": 0.28, "percent_on_the_guest": 24}, "lowest_empty_orbital": {"eV": 1.9, "percent_on_the_guest": 7}}}}, "HSE06": {"moments_and_shares": "Hirshfeld's and Voronoi's, in our DFT code", "nearest_atoms_of_the_replaced_atom_Å": {"As": [2.07, 2.07, 2.08, 2.08]}, "by_charge": {"+2": {"is_settled": false, "nearest_atoms_Å": {"As": [2.49, 2.49, 2.72, 2.72, 3.08, 3.09], "B": [2.86, 2.87, 2.87, 2.88]}, "guest_off_its_site_Å": 0.93, "largest_move_of_a_host_atom_Å": 0.78, "the_cell's_moment_μB": 0, "highest_filled_orbital": {"percent_on_the_guest": 1}, "lowest_empty_orbital": {"eV": 1.15, "percent_on_the_guest": 6}}, "+1": {"is_settled": false, "nearest_atoms_Å": {"As": [2.51, 2.52, 2.7, 2.71], "B": [2.89, 2.89, 2.9, 2.91]}, "guest_off_its_site_Å": 0.9, "largest_move_of_a_host_atom_Å": 0.82, "the_cell's_moment_μB": 1, "moment_on_the_guest_μB": 0.05, "highest_filled_orbital": {"eV": 0.4, "percent_on_the_guest": 5}, "lowest_empty_orbital": {"eV": 1.26, "percent_on_the_guest": 6}}, "0": {"is_settled": false, "nearest_atoms_Å": {"As": [2.45, 2.46, 2.48, 2.92, 3.06], "B": [2.66, 2.67, 2.72]}, "guest_off_its_site_Å": 1.07, "largest_move_of_a_host_atom_Å": 0.52, "the_cell's_moment_μB": 0, "highest_filled_orbital": {"eV": 0.26, "percent_on_the_guest": 13}, "lowest_empty_orbital": {"eV": 2.38, "percent_on_the_guest": 3}}}}, "DD-RSH-CAM": {"moments_and_shares": "Hirshfeld's and Voronoi's, in our DFT code", "nearest_atoms_of_the_replaced_atom_Å": {"As": [2.07, 2.07, 2.08, 2.08]}, "by_charge": {"+2": {"is_settled": false, "nearest_atoms_Å": {"As": [2.49, 2.49, 2.72, 2.72, 3.08, 3.08], "B": [2.86, 2.86, 2.86, 2.87]}, "guest_off_its_site_Å": 0.94, "largest_move_of_a_host_atom_Å": 0.79, "the_cell's_moment_μB": 0, "highest_filled_orbital": {"eV": -0.64, "percent_on_the_guest": 1}, "lowest_empty_orbital": {"eV": 1.19, "percent_on_the_guest": 6}}, "+1": {"is_settled": false, "nearest_atoms_Å": {"As": [2.52, 2.53, 2.7, 2.71, 3.13], "B": [2.88, 2.88, 2.89, 2.9]}, "guest_off_its_site_Å": 0.91, "largest_move_of_a_host_atom_Å": 0.83, "the_cell's_moment_μB": 1, "moment_on_the_guest_μB": 0.05, "highest_filled_orbital": {"eV": 0.37, "percent_on_the_guest": 5}, "lowest_empty_orbital": {"eV": 1.3, "percent_on_the_guest": 6}}, "0": {"is_settled": false, "nearest_atoms_Å": {"As": [2.45, 2.47, 2.48, 2.92, 3.05], "B": [2.66, 2.66, 2.72]}, "guest_off_its_site_Å": 1.07, "largest_move_of_a_host_atom_Å": 0.52, "the_cell's_moment_μB": 0, "highest_filled_orbital": {"percent_on_the_guest": 13}, "lowest_empty_orbital": {"eV": 2.35, "percent_on_the_guest": 3}}}}}, "structure": {"host": {"relaxed_in": "r²SCAN", "relaxed_by": "our DFT code", "cell": {"a": 4.784}, "sites": [["B", "4a", 0, 0, 0], ["As", "4c", 0.25, 0.25, 0.25]], "starting_structure": "a measured one from the Crystallography Open Database"}, "defect_in_r²SCAN": {"supercell_vectors_Å": [[-7.177, 0.0, 7.177], [0.0, 7.177, 7.177], [-7.177, 7.177, 0.0]], "the_16_nearest_atoms_from_the_guest_by_charge_Å": {"+2, not settled": [["As", 1.72, 1.71, 0.54], ["As", -1.7, -1.72, 0.54], ["As", -1.2, 1.19, -2.11], ["As", 1.21, -1.2, -2.1], ["B", -2.46, -0.04, 1.49], ["B", 0.04, 2.47, 1.49], ["B", 2.47, 0.02, 1.48], ["B", -0.03, -2.48, 1.48], ["As", -1.16, 1.16, 2.63], ["As", 1.17, -1.17, 2.63], ["B", -2.39, 2.39, -0.93], ["B", 2.4, -2.4, -0.93], ["B", 2.47, 2.45, -1.11], ["B", -2.46, -2.47, -1.11], ["As", -1.18, 3.6, 0.25], ["As", -3.6, 1.18, 0.25]], "+1, not settled": [["As", 1.73, 1.7, 0.64], ["As", -1.7, -1.74, 0.64], ["As", -1.19, 1.18, -2.1], ["As", 1.21, -1.21, -2.08], ["B", -2.44, -0.02, 1.54], ["B", 0.02, 2.45, 1.54], ["B", 2.47, -0.02, 1.53], ["B", 0.01, -2.48, 1.54], ["As", -1.17, 1.16, 2.69], ["As", 1.19, -1.2, 2.68], ["B", -2.38, 2.38, -0.91], ["B", 2.41, -2.42, -0.91], ["B", 2.46, 2.43, -1.05], ["B", -2.43, -2.46, -1.05], ["As", -1.18, 3.58, 0.28], ["As", -3.58, 1.18, 0.29]], "0, not settled": [["As", 2.15, 0.85, 0.78], ["As", -0.86, -2.16, 0.78], ["As", -0.81, 0.8, -2.19], ["B", 0.63, 1.87, 1.8], ["B", -1.88, -0.64, 1.81], ["B", -1.87, 1.86, -0.74], ["As", 1.65, -1.66, -1.75], ["As", -0.6, 0.59, 2.95], ["As", -0.6, 3.01, 0.51], ["As", -3.02, 0.6, 0.51], ["B", 3.04, -0.63, 1.8], ["B", 0.61, -3.05, 1.8], ["B", 3.03, 1.86, -0.7], ["B", -1.87, -3.04, -0.69], ["B", 0.59, 1.85, -3.12], ["B", -1.86, -0.6, -3.12]]}}}, "notes": {"on all the methods": ["Charges from +2 to −2 were calculated, in a supercell of 54 atoms whose images lie 10.1 Å apart. There, at one mean-value k-point, away from Γ, VASP relaxed 65 defect structures with PBEsol, and then, with r²SCAN, the best at each charge that the defect held. A relaxation stops, often at its first step in the second functional, once it is predicted to gain under 4 meV more in the first or 8 meV in the second (16 after its first step), and that gain is counted. One that runs out of steps may have up to 50 meV left. The size correction (after Kumagai and Oba) uses a static permittivity of 9.4. Of the structures in PBEsol, 40 began from random distortions, at charges of +2, +1, 0 and −1, and four of these came to no usable end. Where PBEsol left other forms near the best there, the lowest few were relaxed in r²SCAN too. Last, five in PBEsol began from the best structure of a nearby charge. That stage, with its finds carried to nearby charges, lowered the first supercell's own state by 0.17 eV at 0.", "That near the valence-band top, and at so high a charge, (+2/+1) may not lie in the gap at all, given the error of the correction for the cell's size.", "An electron that might trap itself beside it wasn't sought.", "This Y has no valence electron left to give once the defect's charge is 0, so at +2 the further holes are on the host's atoms.", "Only the nearest neighbours are listed, so longer bonds may be left out.", "Every value leaves out spin–orbit coupling, which in r²SCAN narrows the host's gap by 0.07 eV (5%).", "The host was relaxed with its symmetry kept. On a coarser k-mesh that both codes took, VASP's gap with the supercell's PAW files differs from our DFT code's in HSE06 by +0.004 eV (+0.2%), and in DD-RSH-CAM by +0.047 eV (+2.6%). The conduction-band bottom is set by our DFT code's gap, so depths below it from VASP's cells would change by as much against VASP's own.", "DD-RSH-CAM's share of exact exchange comes from the electronic permittivity in r²SCAN, and wasn't made self-consistent. Fitted to the screening in the random-phase approximation on r²SCAN's bands, its inverse range is 1.37 Å⁻¹.", "The search can still miss a lower structure. In 91 settled defects of a random sample, twelve further random starting structures at each charge that they held lowered the least energy at some Fermi level by over 0.1 eV in 11, in r²SCAN's first supercell. The median of those falls was 0.4 eV (17% of the gap), and the largest 1.9 eV. Counting unstable charges too, 27 of 424 states fell by over 0.1 eV. This record's values include no such further random structures.", "At a charge of 0, the stage with random starts replaced the search's earlier state, for a gain of under 0.5 eV. That earlier state didn't go on to any larger supercell or hybrid, where it could be the lower. ", "These energies are the first supercell's alone, at one k-point. ", "To scale any error here, 0.1 eV is 5.5% of this crystal's gap in HSE06. The tests and other runs of ours that the methods' notes cite mostly used earlier builds of the programs."], "on r²SCAN": ["The band edges are HSE06's, by our DFT code, 1.8 eV apart, with the top placed by VASP. Aligned by the mean electrostatic potential, HSE06's valence-band top lies 0.30 eV below r²SCAN's, and its conduction-band bottom 0.15 eV above r²SCAN's, whose gap is 1.37 eV with the supercell's settings. Unless it is said below, a deep level stays put while those edges move, so its depth changes by that edge's shift.", "The defect's levels aren't settled, since the search for a trapped hole found, as its lowest, one that has at most a quarter of its orbital on any one atom, and whose depth this method can't give. Such a carrier can still be a small polaron that one atom shares with its neighbours. By r²SCAN or r²SCAN+rVV10, with the self-interaction taken out, most that we examined had over two thirds of their orbital on seven atoms.", "What follows is what came out all the same, and none of it is settled. As the Fermi level rises through the gap, the defect's charge goes from +2 to +1, then 0. (+2/+1) lies 0.30 eV above the valence-band top and 1.53 eV below the conduction-band bottom. (+1/0) lies 0.66 eV above the valence-band top and 1.16 eV below the conduction-band bottom.", "At a charge of 0, it has 4 As at 2.44 to 2.92 Å and 3 B at 2.68 to 2.74 Å, where B had 4 As at 2.07 Å, and lies 1.1 Å off the site. At a charge of +1, with one unpaired electron and 69% of the atoms' spin on two As, two B and one Y, it has 4 As at 2.50 to 2.70 Å and 4 B at 2.89 to 2.92 Å, where B had 4 As at 2.07 Å, and lies 0.9 Å off the site, and 2 As atoms have moved 0.8 Å away from the defect's site, and two As have formed a bond of 2.67 Å. At a charge of +2, it has 4 As at 2.48 to 2.71 Å and 4 B at 2.88 Å, where B had 4 As at 2.07 Å, and lies 0.9 Å off the site, and 2 As atoms have moved 0.8 Å away from the defect's site, and two As have formed a bond of 2.66 Å.", "These energies put the crystal 23 meV per atom above its competing phases of other formulas, which is within the functional's error, so it is taken as level with them, which narrows the chemical potentials' range or fixes them.", "At a charge of +1 the defect can capture an electron from the conduction-band bottom, which frees 1.16 eV. Its luminescence isn't settled, since its levels aren't, so these numbers are only for information. The atoms then move, by 9.6 amu^½ Å in mass-weighted distance, and give 0.32 eV to phonons, so the emission peaks at 0.85 eV. By the forces that set off that motion, the phonons' mean energy is 27 meV, and so the Huang–Rhys factor is 12. That makes the band 0.22 eV wide at half its height in the cold, and 0.31 eV at 300 K. The two states' parabolas cross 0.56 eV up, which is the classical barrier to capture without light. Any error in HSE06's gap passes into these energies.", "These further numbers aren't settled. At a charge of +1 the search for a trapped hole found one that is bound by 0.56 eV, but only 20% of it lies on its leading atom. The distortion that traps the hole costs 0.27 eV, so that its light would peak at 1.00 eV.", "The chemical potentials rest on energies at 0 K in r²SCAN, by our DFT code, of the elements, the host and any competing phases, each relaxed within its symmetry and searched for lower magnetic states in small cells. Those phases were picked from lists of known and predicted crystals by earlier calculations and learned potentials' estimates, so one may have been missed. Unmeasured cells that seem to be only the host with a little of the guest weren't counted."], "on HSE06": ["The defect's levels aren't settled, since the search for a trapped hole found, as its lowest, one that has at most a quarter of its orbital on any one atom, and whose depth this method can't give. Such a carrier can still be a small polaron that one atom shares with its neighbours. By r²SCAN or r²SCAN+rVV10, with the self-interaction taken out, most that we examined had over two thirds of their orbital on seven atoms. What follows is what came out all the same, and none of it is settled.", "Our DFT code then relaxed the perfect cell and five of the defect's structures in HSE06, on the same lattice. The perfect cell's atoms hardly moved. The valence-band top is the perfect cell's highest level, moved by HSE06's step from its k-point to the true top, and the gap of 1.8 eV is HSE06's by our DFT code.", "At each structure's end our DFT code searched for a lower electronic state, with the net spin free. The atoms were held in that search, so it can miss a state that is lower only once they have moved. For the states that count it found none more than 0.03 eV lower.", "As the Fermi level rises through the gap, the defect's charge goes from +2 to +1, then 0. (+2/+1) lies 0.25 eV above the valence-band top and 1.57 eV below the conduction-band bottom. (+1/0) lies 0.59 eV above the valence-band top and 1.24 eV below the conduction-band bottom.", "Counting from the valence-band top, the study from r²SCAN's energies, in the same gap, has (+2/+1) at 0.30 eV; (+1/0) at 0.66 eV.", "At a charge of 0, it has 4 As at 2.45 to 2.92 Å and 3 B at 2.66 to 2.72 Å, where B had 4 As at 2.07 Å, and lies 1.1 Å off the site. At a charge of +1, with one unpaired electron and 55% of the atoms' spin on three As and two B, it has 4 As at 2.51 to 2.71 Å and 4 B at 2.90 Å, where B had 4 As at 2.07 Å, and lies 0.9 Å off the site, and 2 As atoms have moved 0.8 Å away from the defect's site, and two As have formed a bond of 2.67 Å. At a charge of +2, it has 4 As at 2.49 to 2.72 Å and 4 B at 2.87 Å, where B had 4 As at 2.07 Å, and lies 0.9 Å off the site, and 2 As atoms have moved 0.8 Å away from the defect's site, and two As have formed a bond of 2.64 Å.", "The defect's own relaxation in HSE06 gained 0.01 eV at +2, 0.01 eV at +1, 0.01 eV at 0, 0.01 eV at −1 and 0.01 eV at −2.", "At a charge of +1 the defect can capture an electron from the conduction-band bottom, which frees 1.24 eV. Its luminescence isn't settled, since its levels aren't, so these numbers are only for information. The atoms then move, by 9.9 amu^½ Å in mass-weighted distance, and give 0.31 eV to phonons, so the emission peaks at 0.92 eV. By the forces that set off that motion, the phonons' mean energy is 27 meV, and so the Huang–Rhys factor is 12. That makes the band 0.22 eV wide at half its height in the cold, and 0.31 eV at 300 K. The two states' parabolas cross 0.68 eV up, which is the classical barrier to capture without light. Any error in HSE06's gap passes into these energies."], "on DD-RSH-CAM": ["The defect's levels aren't settled, since the search for a trapped hole found, as its lowest, one that has at most a quarter of its orbital on any one atom, and whose depth this method can't give. Such a carrier can still be a small polaron that one atom shares with its neighbours. By r²SCAN or r²SCAN+rVV10, with the self-interaction taken out, most that we examined had over two thirds of their orbital on seven atoms. What follows is what came out all the same, and none of it is settled.", "Our DFT code then relaxed the perfect cell and five of the defect's structures in DD-RSH-CAM, on the same lattice. The perfect cell's atoms hardly moved. The valence-band top is the perfect cell's highest level, moved by DD-RSH-CAM's step from its k-point to the true top, and the gap of 1.8 eV is DD-RSH-CAM's by our DFT code. DD-RSH-CAM's share of exact exchange falls from 100% at short range to 11% at long range, which is the inverse of the crystal's electronic permittivity, and is half way between at 0.3 Å.", "At each structure's end our DFT code searched for a lower electronic state, with the net spin free. The atoms were held in that search, so it can miss a state that is lower only once they have moved. For the states that count it found none more than 0.03 eV lower.", "As the Fermi level rises through the gap, the defect's charge goes from +2 to +1, then 0. (+2/+1) lies 0.27 eV above the valence-band top and 1.53 eV below the conduction-band bottom. (+1/0) lies 0.66 eV above the valence-band top and 1.13 eV below the conduction-band bottom.", "Counting from the valence-band top, the study from r²SCAN's energies, in HSE06's gap of 1.8 eV, has (+2/+1) at 0.30 eV; (+1/0) at 0.66 eV. That puts (+2/+1) 1.53 eV and (+1/0) 1.16 eV below HSE06's conduction-band bottom.", "At a charge of 0, it has 4 As at 2.45 to 2.92 Å and 3 B at 2.66 to 2.72 Å, where B had 4 As at 2.07 Å, and lies 1.1 Å off the site. At a charge of +1, with one unpaired electron and 54% of the atoms' spin on three As and two B, it has 4 As at 2.52 to 2.71 Å and 4 B at 2.89 Å, where B had 4 As at 2.07 Å, and lies 0.9 Å off the site, and 2 As atoms have moved 0.8 Å away from the defect's site, and two As have formed a bond of 2.66 Å. At a charge of +2, it has 4 As at 2.49 to 2.72 Å and 4 B at 2.86 Å, where B had 4 As at 2.07 Å, and lies 0.9 Å off the site, and 2 As atoms have moved 0.8 Å away from the defect's site, and two As have formed a bond of 2.64 Å.", "The defect's own relaxation in DD-RSH-CAM gained 0.01 eV at +2, 0.01 eV at +1, 0.01 eV at 0, 0.02 eV at −1 and 0.01 eV at −2.", "At a charge of +1 the defect can capture an electron from the conduction-band bottom, which frees 1.13 eV. Its luminescence isn't settled, since its levels aren't, so these numbers are only for information. The atoms then move, by 10.0 amu^½ Å in mass-weighted distance, and give 0.24 eV to phonons, so the emission peaks at 0.89 eV. By the forces that set off that motion, the phonons' mean energy is 30 meV, and so the Huang–Rhys factor is 7.9. That makes the band 0.20 eV wide at half its height in the cold, and 0.27 eV at 300 K. The two states' parabolas cross 0.85 eV up, which is the classical barrier to capture without light. Any error in DD-RSH-CAM's gap passes into these energies."]}, "run_times": ["HSE06 single point, with a search for lower states, in our DFT code, 2 runs (54 atoms): 59 to 76 s each on 8 vCPUs (AMD EPYC).", "HSE06 relaxation, with a search for lower states, in our DFT code, 6 runs (54 atoms): 43 to 968 s each on 8 vCPUs (AMD EPYC, Intel Xeon).", "HSE06 band edges of the host in our DFT code (2 atoms): 4 s on 16 vCPUs (AMD EPYC).", "DD-RSH-CAM single point, with a search for lower states, in our DFT code, 2 runs (54 atoms): 55 to 85 s each on 8 vCPUs (AMD EPYC).", "DD-RSH-CAM relaxation, with a search for lower states, in our DFT code, 6 runs (54 atoms): 68 to 893 s each on 8 vCPUs (AMD EPYC, Intel Xeon).", "DD-RSH-CAM band edges of the host in our DFT code (2 atoms): 4 s on 16 vCPUs (AMD EPYC)."]}